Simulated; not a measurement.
{"series": "Loss of Cl from NbClₙ as a radical, in the gas", "what_changes": "the number of ligands, n", "about": "These values are gathered from the members' own records, and the series may have further members that aren't given here. A pair of members is compared in the methods that have both. The methods disagree on it if two put it in opposite orders, each by more than any stated margin, and it's otherwise too close to tell if one is within that margin. Signs are counted likewise. A percentage is null where the mean size is within the margin. Agreement between methods doesn't show that they're right.", "quantities": [{"quantity": "the reaction's enthalpy at 298 K, in kJ/mol", "methods_and_checks": ["Single points, in Gaussian bases, on PBE0-D3(BJ) structures, with shared vibrational and spin–orbit terms. CCSD(T) is in a triple-zeta basis, with MP2's correction to quadruple zeta. A member may never have been made. The check that follows covers only the members that are marked as within it. On 30 measured transition metals' bond enthalpies (nearly all to F, Cl or methyl, and none of them to Zr or Hf), ωB97M-V is off by a mean of 18 kJ/mol (4.8%), and passes the marks that were set beforehand."], "members": [{"member": "NbCl5", "ωB97M-V": 267.1, "PBE0-D3(BJ)": 281.9, "r²SCAN-D4": 304.2, "ωB97M(2)": 281.7, "CCSD(T)": 274.9}, {"member": "NbCl4", "ωB97M-V": 396.1, "PBE0-D3(BJ)": 402.4, "r²SCAN-D4": 414.7, "ωB97M(2)": 399.4, "CCSD(T)": 392.9}, {"member": "NbCl3", "ωB97M-V": 420.3, "PBE0-D3(BJ)": 418.0, "r²SCAN-D4": 426.9, "ωB97M(2)": 414.3, "CCSD(T)": 408.9}, {"member": "NbCl2", "ωB97M-V": 489.4, "PBE0-D3(BJ)": 484.0, "r²SCAN-D4": 487.6, "ωB97M(2)": 501.7, "CCSD(T)": 498.1}, {"member": "NbCl", "note": "Nb has a degenerate ground state, whose spin–orbit lowering (about 8 kJ/mol to first order) is treated only roughly, and may be missed in part or wholly. Every method shares that error.", "ωB97M-V": 437.1, "PBE0-D3(BJ)": 429.8, "r²SCAN-D4": 434.5, "ωB97M(2)": 439.0, "CCSD(T)": 431.7}], "agreement": {"margin": 4.0, "all methods": {"on_each_member's_sign": {"agree": 5, "disagree": 0}, "on_each_pair's_order": {"agree": 10, "disagree": 0}}, "PBE0-D3(BJ) against ωB97M-V": {"on_each_member's_sign": {"agree": 5, "disagree": 0}, "on_each_pair's_order": {"agree": 10, "disagree": 0}, "mean_difference": 1.22, "mean_absolute_difference_as_percent_of_the_mean_size": 1.8, "mean_absolute_difference_in_changes_between_members_as_percent_of_their_mean_size": 11.5}, "r²SCAN-D4 against ωB97M-V": {"on_each_member's_sign": {"agree": 5, "disagree": 0}, "on_each_pair's_order": {"agree": 10, "disagree": 0}, "mean_difference": 11.6, "mean_absolute_difference_as_percent_of_the_mean_size": 3.3, "mean_absolute_difference_in_changes_between_members_as_percent_of_their_mean_size": 20.6}, "ωB97M(2) against ωB97M-V": {"on_each_member's_sign": {"agree": 5, "disagree": 0}, "on_each_pair's_order": {"agree": 10, "disagree": 0}, "mean_difference": 5.22, "mean_absolute_difference_as_percent_of_the_mean_size": 1.9, "mean_absolute_difference_in_changes_between_members_as_percent_of_their_mean_size": 10.6}, "CCSD(T) against ωB97M-V": {"on_each_member's_sign": {"agree": 5, "disagree": 0}, "on_each_pair's_order": {"agree": 10, "disagree": 0}, "mean_difference": -0.7, "mean_absolute_difference_as_percent_of_the_mean_size": 1.8, "mean_absolute_difference_in_changes_between_members_as_percent_of_their_mean_size": 11.0}}}, {"quantity": "the length of the bond that breaks, in Å", "methods_and_checks": ["Relaxed in PBE0-D3(BJ), in the DFT code. On 33 measured gas-phase bond lengths, PBE0-D3(BJ) is off by a mean of 0.009 Å (0.5%), and passes the marks that were set beforehand."], "members": [{"member": "NbCl5", "PBE0-D3(BJ)": 2.312}, {"member": "NbCl4", "PBE0-D3(BJ)": 2.266}, {"member": "NbCl3", "PBE0-D3(BJ)": 2.283}, {"member": "NbCl2", "PBE0-D3(BJ)": 2.291}, {"member": "NbCl", "PBE0-D3(BJ)": 2.289}]}]}